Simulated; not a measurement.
{"formula": "Sc2MgAg", "space_group": "P4/mmm", "property": "electric field gradients and quadrupole couplings", "method": {"name": "r²SCAN", "program": "dft", "known_error": "In our tests on 74 crystals, 83 quadrupole couplings of various elements lay typically 10% from the measured ones, and within 25% four times in five, though small ones can be far off."}, "notes": ["The gradients are for atoms at rest. Vzz is the tensor's principal value of largest size. A coupling is the size of eQVzz/h, for the isotope's tabulated quadrupole moment Q (Stone, IAEA, INDC(NDS)-0833, 2021)."], "caution": "Some of these results are doubtful; see the notes after them.", "structure": {"cell": {"a": 4.883, "c": 3.546}, "sites": [["Sc", "2e", 0, 0.5, 0.5], ["Mg", "1a", 0, 0, 0], ["Ag", "1c", 0.5, 0.5, 0]], "relaxed_in": "r²SCAN", "starting_structure": "a calculated one from the Alexandria database"}, "values": {"sites": {"Sc": {"Vzz_1e21_V_per_m2": -1.25, "asymmetry": 0.98, "isotope": "45Sc", "quadrupole_coupling_size_MHz": 6.65, "highest_NQR_line_MHz": 1.28}, "Mg": {"Vzz_1e21_V_per_m2": -0.89, "asymmetry": 0.0, "isotope": "25Mg", "quadrupole_coupling_size_MHz": 4.26, "highest_NQR_line_MHz": 1.28}, "Ag": {"Vzz_1e21_V_per_m2": 6.29, "asymmetry": 0.0}}}, "ground_state": {"method": "r²SCAN", "program": "dft", "energy_above_hull_meV_per_atom": 19, "magnetic_order": "none"}, "notes_on_the_results": {"notes": ["At Mg and Ag, a coarser mesh of k-points may change the gradient by up to a quarter, or by 0.04 × 10²¹ V/m² where it is small.", "Where the asymmetry is near 1, Vzz's sign and axis say little.", "The remaining notes are on the crystal's structure and ground state.", "Another structure of this formula, one from Alexandria in space group P4/mmm too but with its atoms arranged differently, lies 8 meV per atom below the crystal."]}, "run_times": {"this_property": ["r²SCAN single point with electric field gradients (4 atoms, 11,264 k-points): 13 s on 16 vCPUs (AMD EPYC).", "r²SCAN single point with electric field gradients (4 atoms, 4,608 k-points): 16 s on 4 vCPUs (AMD EPYC).", "Together these used 4.5 vCPU-minutes."]}}